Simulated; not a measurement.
{"defect": "a dangling bond on Si, backed by two O and one Ge", "passivant": "P in place of the Si", "place": "1.1 Å into the amorphous SiO₂ from interface 2, Ge(001) under SiO₂", "stack": "SiO₂ on Ge(001)", "series": ["one dangling bond's passivants (at H101, a dangling bond on Si, backed by two O and one Ge) in a stack of SiO₂ on Ge(001), by the passivant"], "model": "The clean cell has 201 atoms and is 11.4 × 11.4 Å in the plane. It repeats 17 Å of Ge and 12 Å of amorphous SiO₂, with no vacuum. In the plane the Ge has r²SCAN's lattice constant (a = 5.677 Å). The film is one small, fully bonded network of about 2.2 g/cm³, which stands in for the glass. The channel's atoms with one, two and three bonds to O number 2, 5 and 0 at interface 1, and 2, 6 and 0 at interface 2. The cell is one of 48 networks that were annealed by switching bonds under a model of springs, with four H atoms on chosen sorts of site. The learned potential PET-MAD relaxed the lowest, and r²SCAN chose among eight for a low energy, a clean gap, a small field in the channel and a usual density. The cell was aged until 47 anneals and pushes with PET-MAD proposed nothing that r²SCAN put 0.01 eV lower. r²SCAN then relaxed its atoms and its period. A real interface has many local structures, and this is only one.", "method": "Plane-wave PAW DFT in our DFT code, with waves that fade out about a cutoff of 510 eV and end at 561, the one k-point (¼, ¼, ¼) and 0.01 eV of Gaussian smearing. The meta-GGA r²SCAN and the screened hybrid HSE06 each relaxed all the atoms, at a fixed lattice. The learned potential PET-MAD, which knows no charge, relaxed 12 starts of the bare defect and 15 with the passivant, and proposed their forms. Rough neutral single points, and then the relaxed states' orbitals, suggested which charges could be stable with the Fermi level between about -1.6 and 2.5 eV on HSE06's scale below. No charge past ±4 was tried, nor past ±2 in a cell that differs from the clean one only by an O atom or an added H. r²SCAN relaxed the likeliest forms, and any that were built by rule, with the charge +1, 0 or −1 when bare and +2, +1 or 0 with the passivant. HSE06 relaxed the lowest of them, and further starts. Each charge's lowest state was then solved again with a free spin and a search for lower electronic states. A charge counts only if it stays at the defect, and its periodic images are removed by this study's own solution of Komsa and Pasquarello's model for layered dielectrics. The single points are only of the charges that HSE06 holds. So small a cell can't show a shallow level. A layer's band edges are calculated apart, in the same functional on a k-mesh, and lined up by the potential at its inner atoms. They are the bulk material's, and lack a thin layer's confinement, though a monolayer's are those of the lone sheet. A crystal's have r²SCAN's shift from spin–orbit coupling, which nothing else has, and a glass's lie in the tails of its bands. No energy has vibrations or temperature.", "known_errors": "Against 10 measured activation energies of H₂'s reaction with dangling bonds and of the H's loss, with zero-point terms, HSE06 was 0.35 eV off on average (16% of their size). That missed our marks, but beat predicting no change between like cases. The others' mean misses were: HISS 0.36 eV (17%), r²SCAN 0.39 eV (18%). At the Si and Ge of a channel, its barriers counted from H₂ in the gas were on average 0.33 eV too low (21%), and its energies to free an H atom 0.48 eV too high (18%). Some of the measured barriers count from H₂ dissolved in the oxide, which could move that first error by 0.1 eV (6%) either way. Those are all in Si, SiGe, SiC or SiO₂, and no other material's, passivant's or step's energy was checked. r²SCAN's anharmonic X–H stretches were on average 2.6% from 12 measured ones, some of them on free surfaces. That failed our check, as it did no better between like cases than predicting no change. Against 10 measured levels of dangling bonds at Si and SiC under SiO₂, HSE06 was 0.58 eV off on average (28% of the gap). That failed our check, as it did no better between like cases than predicting no change. On Si its +1/0 levels were on average 0.31 eV too low (28%), and its 0/−1 levels 0.13 eV too high (12%). On SiC those of a C adatom over a second-layer C, which may not be the measured centre, were 2.01 eV too high (62%). Against 46 measured levels of main-group defects in bulk crystals, placed in the middle of such stacks' channels, HSE06 gave a value for 43, and was 0.13 eV off on average (7% of the gap). That missed our marks, but beat predicting no change between like cases. Against 24 measured levels of transition metals placed likewise, HSE06 was 0.18 eV off on average (13% of the gap). That passed our check. Against 9 measured levels in insulators, which are less surely assigned, HSE06 gave a value for 7, and was 0.54 eV off on average (8% of the insulator's calculated gap), mostly too low. That missed our marks, but beat predicting no change between like cases. Against 36 measured valence offsets at insulators, HSE06 was 0.73 eV off on average (36% of their size), mostly too low. That missed our marks, but beat predicting no change between like cases. HSE06's isotropic hyperfine couplings were a median of 22% from 9 measured ones. That missed our marks, but beat predicting no change between like cases. A 4×4 k-mesh moved r²SCAN's formation energies of seven defects by up to 0.03 eV (about 1%) in a stack on Si that is 12 Å wide, and a Si vacancy's by 0.18 eV (about 5%) in one of 11 Å. The search for forms had one round unless the method says two, and it can miss a lower one, above all in a glass. After one round, a harder search put some charge over 0.1 eV lower in r²SCAN in 18 of 70 random defects, by 0.55 eV on average (19% of those formation energies) and up to 1.3. After two, a third round did so in 8 of 50 others, by 0.47 eV on average (23% of those formation energies) and up to 1.0. A state with fewer than two unpaired electrons had our DFT code's light search for lower electronic states, and its standard one lowered none of 180 such states. In 139 defects, VASP's r²SCAN levels on the same structures differed by 0.02 eV on average (0.8% of the first layer's HSE06 gap). In 73 cases drawn at random, a wider search from another seed found a passivated form over 0.1 eV lower in r²SCAN for 21, by up to 3.44 eV (74% of its binding energy). In 69 cases, VASP's r²SCAN binding energy on the same structures differed by 0.03 eV on average (0.5%).", "notes": ["Bare: In r²SCAN charge 0 lies 0.57 eV lower, by its relaxation alone, once the defect has moved to a site nearby, which isn't counted here.", "Bare: The defect may have further levels in its own layer's wider gap, since a charge whose orbital lies in the bands of Ge can't be kept on it here.", "Bare: At a level outside the gap of Ge, one of the two charges would in time give its carrier to those bands. It stays at the defect here, since this thin cell's gap is wider or its own atoms hold it.", "With the passivant: Other charges were tried only in r²SCAN, which gave none that HSE06 took up. This cell can't show a shallow level.", "With the passivant: The defect may have further levels in its own layer's wider gap, since a charge whose orbital lies in the bands of Ge can't be kept on it here."], "conventions": "Edges, levels and orbitals count from each functional's own valence edge of Ge, where that layer comes nearest to the bare defect. A built-in field makes that edge vary with depth, which moves any energy that changes the charge. A binding energy is what it takes to remove the passivant, and a reaction energy is negative where passivation gives energy off. A solid element has its r²SCAN structure, a dense k-mesh, and no spin unless it's Cr, Mn, Fe, Co or Ni. An energy at an edge or at mid-gap has the Fermi level there in Ge, and each defect in its lowest held charge. Atoms keep their numbers in the clean stack, added ones follow those, and z runs across the layers. Each near atom is at its periodic image nearest the defect, so a bond may cross the cell's edge. An IAO charge is an atom's charge in our DFT code's intrinsic atomic orbitals.", "band_edges_eV": {"HSE06": {"Ge": {"valence": 0.0, "conduction": 0.67}, "amorphous SiO₂": {"valence": -3.73, "conduction": 3.74}}, "HISS": {"Ge": {"valence": 0.0, "conduction": 0.93}, "amorphous SiO₂": {"valence": -4.24, "conduction": 4.3}}, "TASK": {"Ge": {"valence": 0.0, "conduction": 0.73}, "amorphous SiO₂": {"valence": -3.37, "conduction": 5.12}}, "r²SCAN": {"Ge": {"valence": 0.0, "conduction": 0.26}, "amorphous SiO₂": {"valence": -3.05, "conduction": 3.31}}, "G₀W₀ from HSE06, in the bulk crystal, on HSE06's scale, with no like correction to the defect's levels": {"known_error": "G₀W₀'s edges aren't shown to be better than the hybrids'.", "Ge": {"valence": -0.51, "conduction": 0.27}}}, "reaction_energy_at_mid-gap_eV": {"exchanging atoms with black P and Si": {"HSE06": 1.18, "HISS": 1.27, "r²SCAN": 1.31}}, "effect on the gap of Ge": {"bare, it has the charge +1 across the gap, as a fixed charge or an ionised donor; with the passivant, it is neutral across the gap": ["HSE06", "HISS", "r²SCAN"]}, "lowest_held_charges_as_the_Fermi_level_rises_through_that_gap": {"bare": {"HSE06": ["+1"], "HISS": ["+1"], "TASK": ["+1"], "r²SCAN": ["+1"]}, "passivated": {"HSE06": ["0"], "HISS": ["0"], "r²SCAN": ["0"]}}, "charge_transition_levels_eV": {"bare": {"+1/0, which are never the lowest together in HSE06": {"HSE06": 1.22, "HISS": 1.34, "TASK": 0.78, "r²SCAN": 1.0}, "+1/−1": {"HSE06": 1.07, "HISS": 1.33, "TASK": 0.87, "r²SCAN": 0.82}, "0/−1, which are never the lowest together in HSE06": {"HSE06": 0.93, "HISS": 1.31, "TASK": 0.96, "r²SCAN": 0.65}}, "passivated": "No deep level was found."}, "agreement_of_the_functionals": {"all_give_the_reaction_with_the_elements_one_sign": true, "all_give_one_effect_on_the_gap": true}, "bare_at_mid-gap_in_HSE06": [{"charge": "+1", "net_spin_moment_mu_B": 0, "atoms": [{"atom": "Si100", "bonds_angstrom": {"O140": 1.586, "O150": 1.588, "O184": 1.746, "Ge8": 2.431}, "bond_angles_degrees": [99.1, 106.1, 107.6, 111.7, 112.1, 120.2], "iao_charge": 1.46, "iao_charge_in_the_clean_stack": 1.19}], "new_bonds_angstrom": {"Si100–O184": 1.75}, "largest_move_of_a_host_atom_angstrom": {"within 5 Å": 1.55, "beyond": 0.2}, "included_correction_for_periodic_images_eV": 0.04}], "passivated_in_HSE06": [{"charge": "0", "net_spin_moment_mu_B": 0, "atoms": [{"atom": "P202", "bonds_angstrom": {"O150": 1.61, "O140": 1.626, "Ge8": 2.401}, "bond_angles_degrees": [82.7, 101.4, 106.6], "iao_charge": 0.91}], "new_bonds_angstrom": {"Ge8–P202": 2.4, "O140–P202": 1.63, "O150–P202": 1.61}, "largest_move_of_a_host_atom_angstrom": {"within 5 Å": 0.61, "beyond": 0.08}, "included_correction_for_periodic_images_eV": 0.0, "near_atoms_angstrom": {"P202": [0.0, 0.0, 0.0], "O150": [-0.92, -0.4, 1.26], "O140": [-0.99, 1.0, -0.82], "Ge8": [1.13, 1.35, 1.64], "Si113": [-1.42, 0.94, -2.41], "O192": [-0.99, -0.49, -2.98], "Ge7": [-1.81, -1.8, 1.93], "O183": [-0.4, -3.38, -0.59], "O145": [2.1, 2.66, 0.89], "O165": [-2.62, -2.49, 0.51], "O198": [-0.55, 2.07, -3.16], "Si116": [-2.03, -3.3, -0.76], "Ge11": [2.48, -0.14, 3.23], "O133": [2.14, -1.75, -3.08], "O135": [-2.42, -2.56, -2.17], "O164": [-3.02, 1.09, -2.62], "Ge14": [-0.27, 2.51, 3.31]}}], "higher_forms_with_the_passivant": {"charge 0": {"r²SCAN": [{"eV_higher": 0.26, "net_spin_moment_mu_B": 0, "new_bonds_angstrom": {"Ge8–P202": 2.42, "O140–P202": 1.58, "O150–P202": 1.6}}]}}, "charges_tried_and_not_held_with_the_passivant": {"r²SCAN": {"+2": "a hole lay in the stack's own filled states, wholly or in part", "+1": "a hole lay in the stack's own filled states, wholly or in part"}}, "run_times": ["r²SCAN relaxation in our DFT code, 10 runs (200 to 201 atoms): 65 to 1,489 s each on 16 vCPUs (AMD EPYC, AMD EPYC 9755, AMD EPYC 9R45, Intel Xeon, Intel Xeon 6975P-C).", "search of the defect's forms with the learned potential PET-MAD, 2 runs (200 atoms): 172 to 238 s each on 16 vCPUs (AMD EPYC).", "r²SCAN single point with a search for lower states in our DFT code, 5 runs (200 to 201 atoms): 143 to 896 s each on 16 vCPUs (AMD EPYC, AMD EPYC 9755, Intel Xeon).", "r²SCAN rough single points on the proposed forms in our DFT code, 4 runs (200 atoms): 101 to 192 s each on 16 vCPUs (AMD EPYC, Intel Xeon).", "HSE06 relaxation in our DFT code, 4 runs (200 to 201 atoms): 404 to 1,501 s each on 16 vCPUs (AMD EPYC, Intel Xeon, Intel Xeon 6975P-C).", "HSE06 single point with a search for lower states in our DFT code (201 atoms): 45 s on one H200.", "HSE06 relaxation in our DFT code (200 atoms): 676 s on 32 vCPUs (Intel Xeon).", "HSE06 single point with a search for lower states in our DFT code, 3 runs (200 atoms): 40 to 55 s each on one H100.", "HISS single point with a search for lower states in our DFT code, 4 runs (200 atoms): 54 to 72 s each on one H100.", "HISS single point with a search for lower states in our DFT code (201 atoms): 64 s on one H200.", "TASK single point with a search for lower states in our DFT code, 2 runs (200 atoms): 15 to 17 s each on one H100.", "TASK single point with a search for lower states in our DFT code, 2 runs (200 to 201 atoms): 155 to 654 s each on 16 vCPUs (AMD EPYC, Intel Xeon).", "HSE06 single point with a search for lower states in our DFT code (200 atoms): 1,024 s on 32 vCPUs (Intel Xeon)."]}